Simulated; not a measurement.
{"formula": "Sc2MgRh4In", "space_group": "R-3m", "property": "plasma frequency and Fermi velocity", "method": {"name": "r²SCAN", "program": "The DFT code and BoltzTraP2 26.3.1", "known_error": "In our tests on 28 metals, its plasma frequencies missed the measured ones by 13% in the median and were mostly too high, most of all in the magnets Fe and FeSn, at 1.7 and 2.6 times the measured."}, "notes": ["BoltzTraP2 interpolated the bands from 169 irreducible k-points. The sums over the Fermi surface are at 300 K, without spin–orbit coupling. The plasma frequency is Drude's, unscreened. All electrons are taken to have one mean free path λ, which isn't calculated. Correlations that make electrons heavier are left out."], "structure": {"cell": {"a": 4.492, "c": 21.976}, "sites": [["Sc", "6c", 0, 0, 0.2507], ["Mg", "3a", 0, 0, 0], ["Rh", "6c", 0, 0, 0.124], ["Rh", "6c", 0, 0, 0.3741], ["In", "3b", 0, 0, 0.5]], "relaxed_in": "r²SCAN", "starting_structure": "a calculated one from the Alexandria database"}, "values": {"plasma_frequency_eV": 4.31, "rms_fermi_velocity_1e5_m_per_s": 5.83, "resistivity_times_mean_free_path_1e-16_ohm_m2": 16.4, "lowest_plasma_frequency_eV": 4.29, "highest_plasma_frequency_eV": 4.32, "resistivity_times_mean_free_path_along_best_axis_1e-16_ohm_m2": 16.3, "resistivity_times_mean_free_path_along_worst_axis_1e-16_ohm_m2": 16.8}, "ground_state": {"method": "r²SCAN", "program": "dft", "energy_above_hull_meV_per_atom": 0, "magnetic_order": "none"}, "notes_on_the_results": {"notes": ["The plasma frequency is 4.32 eV in the ab plane and 4.29 along c, with a root mean square of 4.31. On their own k-mesh, these sums have 0.33 states per eV and atom at the Fermi level.", "The resistivity times λ is 16.3 × 10⁻¹⁶ Ω m² in the ab plane and 16.8 along c, with a harmonic mean of 16.4."]}, "run_times": {"this_property": ["r²SCAN single point with band energies, 2 runs (8 atoms, 392 k-points): 13 s (bands at 88 k-points) and 16 s (bands at 169 k-points) on 4 vCPUs (AMD EPYC).", "r²SCAN single point with band energies (8 atoms, 392 k-points, bands at 320 k-points): 15 s on 16 vCPUs (AMD EPYC).", "BoltzTraP2, band interpolation and Boltzmann transport, 2 runs (8 atoms, 4 bands): 5 s (88 irreducible k-points) and 5 s (169 irreducible k-points) on 4 vCPUs (AMD EPYC).", "Together these used 6.6 vCPU-minutes."]}}